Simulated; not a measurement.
{"formula": "YFeO3", "space_group": "Pnma", "property": "the optical frequencies, with the atoms that move in each", "method": {"name": "lattice dynamics at Γ, starting from the crystal as relaxed in PBE", "program": "our DFT code", "run_in": "PBE", "as_run": ["Our DFT code calculated the vibrations at Γ by perturbation theory in PBE, for the relaxed crystal, in its magnetic order."], "in_general": "The harmonic frequencies at the zone centre of the primitive cell are calculated in the ground state's own method and magnetic order, for a metal or an insulator. They leave out the longitudinal shift, anharmonicity and the rest of the zone, so they can't show that a crystal is stable. Against 15 or more crystals' measurements, r²SCAN's and HSE06's highest frequency was typically 2 or 3% off, more if soft. Our DFT code gives the force constants, or VASP the forces on displaced atoms, from which our own scripts take them. The scripts impose the crystal's symmetry and the acoustic sum rule, and find the modes."}, "notes": ["Our DFT code calculated the vibrations at Γ by perturbation theory in PBE, for the relaxed crystal, in its magnetic order."], "structure": {"cell": {"a": 5.653, "b": 7.644, "c": 5.285}, "sites": [["Y", "4c", 0.0725, 0.25, 0.4795], ["Fe", "4a", 0, 0, 0], ["O", "4c", 0.4587, 0.25, 0.6146], ["O", "8d", 0.1937, 0.5586, 0.6931]], "relaxed_in": "PBE", "starting_structure": "a measured one from the Crystallography Open Database"}, "values": {"lowest_optical_vibration_at_Γ_in_cm⁻¹": 80, "highest_vibration_at_Γ_without_the_longitudinal_shift_in_cm⁻¹": 543}, "notes_on_the_results": {"notes": ["Optical vibrations at Γ in cm⁻¹, each with the element that has the largest share of its kinetic energy: 80 (60% Y), 101 (62% Y), 109 (56% Y), 135 (94% Y), 139 (90% Fe), 140 (69% O), 141 (94% Y), 147 (66% Fe), 148 (89% Y), 161 (69% Y), 166 (78% Y), 168 (82% Fe), 171 (72% Fe), 183 (45% Y), 192 (48% Fe), 194 (52% O), 203 (95% Y), 203 (84% Fe), 215 (51% O), 253 (72% Fe), 255 (79% O), 259 (79% O), 266 (63% Fe), 273 (69% Fe), 273 (88% Fe), 290 (62% O), 300 (89% O), 301 (95% O), 304 (87% O), 309 (99% O), 316 (96% O), 322 (40% O), 323 (98% O), 328 (81% O), 333 (59% Fe), 333 (97% O), 334 (100% O), 335 (100% O), 355 (96% O), 375 (83% O), 396 (86% O), 409 (97% O), 430 (97% O), 441 (100% O), 446 (98% O), 467 (98% O), 468 (100% O), 475 (98% O), 480 (99% O), 483 (96% O), 483 (99% O), 502 (88% O), 508 (95% O), 510 (100% O), 511 (97% O), 526 (100% O), 543 (100% O). In a polar crystal these are the transverse frequencies.", "Each element's frequency in cm⁻¹, if one of its atoms moved in every primitive cell, all in step, with the other atoms held, as a root mean square over sites and directions: Y 183, Fe 227 and O 385. The root mean square of all the frequencies at Γ, with the three acoustic ones as zero, is 325 cm⁻¹."]}, "run_times": {"this_calculation": ["Our DFT code, PBE DFPT Γ-point phonons with their ground state (20 atoms, 180 k-points, spin-polarised): 13 min on 16 vCPUs (AMD EPYC)."]}}